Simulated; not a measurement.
{"formula": "LaPtCuAl2", "space_group": "P4/nmm", "property": "orbital make-up of the electronic states", "method": {"name": "r²SCAN, with Löwdin's projections of the states", "program": "our DFT code", "known_error": "In our tests on 61 crystals, our DFT code and VASP agreed within 0.05 eV on a centre and 1 point on a share nine times in ten, but another choice of orbitals often changes a share by 10 to 60% of itself, and typically moves a centre by 0.1 eV, or by 0.3 for an early metal's d and 0.7 for a metal's p."}, "notes": ["Our DFT code projects the states on free atoms' orbitals, made orthogonal by Löwdin's method, and our own script averages over energy, so counts and shares are approximate.", "A shell's centre is the mean energy of the middle 80% of its filled states, over all its element's atoms, and its marks are the means around their 10% and 90% points. Its count includes its share of the bonds, so a formally empty shell has one too.", "Energies are from the Fermi level, and states are counted down to −12 eV, or −17 for La 5d and Al 3p. A shell may have gaps between its marks, so its centre is a mean and needn't be a level. Weight in a distant band can pull a mark far out, and the centre too.", "Densities of states are of both spins, and are converged to about 5%, except beside narrow peaks and in dips. Those at the Fermi level are averaged over about 0.1 eV, so beside a steep edge they take in its tail.", "The rest of the states lies in shells that aren't named, such as most elements' outer s, or in no orbital, as between the atoms. Most metals' empty p shells aren't projected on, so their neighbours' counts and shares take in part of that weight.", "The d shell of La is wide enough to take in part of the neighbours' states, so its weight in the filled states and at the Fermi level can be too high.", "The f shell of La is empty in the free atom, so its count is mixed in from other states, and its weight in the filled states and at the Fermi level depends much on the projection.", "These states are calculated without spin–orbit coupling, which would split Pt 5d."], "values": {"filled_shells": {"La 5d": {"electrons_per_atom": 2.2, "centre_eV": -2.41, "lower_mark_eV": -6.2, "upper_mark_eV": -0.2}, "La 4f": {"electrons_per_atom": 0.2, "centre_eV": -1.92, "lower_mark_eV": -4.6, "upper_mark_eV": -0.1}, "Pt 5d": {"electrons_per_atom": 9.0, "centre_eV": -3.75, "lower_mark_eV": -5.0, "upper_mark_eV": -2.5}, "Cu 3d": {"electrons_per_atom": 9.7, "centre_eV": -3.32, "lower_mark_eV": -4.0, "upper_mark_eV": -2.7}, "Al 3p": {"electrons_per_atom": 2.3, "centre_eV": -2.84, "lower_mark_eV": -6.8, "upper_mark_eV": -0.3}}, "states_at_the_fermi_level_per_eV_per_atom": 0.72, "mean_states_per_eV_per_atom_in_ranges_from_the_fermi_level": {"−1.5 to 0 eV": 0.52, "−0.3 to 0 eV": 0.78, "0 to 0.3 eV": 0.59, "0 to 1.5 eV": 0.44}, "shares_at_the_fermi_level_percent": {"Al 3p": 41, "La 5d": 32, "Pt 5d": 8, "Cu 3d": 4, "La 4f": 3, "the rest": 12}, "states_at_the_fermi_level_per_eV_per_atom_of_its_element": {"La 5d": 1.15, "La 4f": 0.11, "Pt 5d": 0.3, "Cu 3d": 0.14, "Al 3p": 0.74}}, "structure": {"origin_choice": 2, "cell": {"a": 4.365, "c": 10.077}, "sites": [["La", "2c", 0.25, 0.25, 0.2435], ["Pt", "2c", 0.25, 0.25, 0.6317], ["Cu", "2a", 0.75, 0.25, 0], ["Al", "2b", 0.75, 0.25, 0.5], ["Al", "2c", 0.25, 0.25, 0.8806]], "relaxed_in": "r²SCAN", "starting_structure": "a calculated one from the Open Quantum Materials Database"}, "ground_state": {"method": "r²SCAN", "program": "our DFT code", "energy_above_hull_meV_per_atom": 22, "magnetic_order": "none"}, "notes_on_the_results": {"notes": ["Within 1.5 eV of the Fermi level the density of states, per eV and atom and averaged over about 0.1 eV, is highest (0.82) at −0.15 eV. It stays above half of that from −1.08 to +0.62 eV. Within 1.5 eV of the Fermi level it is lowest (0.26) at the upper end of that range."]}, "run_times": {"this_property": ["Our DFT code, r²SCAN single point with density of states (10 atoms, 256 k-points, 1,575-point k-mesh for the density of states): 15 s on 16 vCPUs (AMD EPYC)."]}}